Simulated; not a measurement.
{"formula": "GaO", "space_group": "P4_12_12", "property": "point defect", "of": {"defect": "N on O's site"}, "method": {"name": "HSE06 supercell at one k-point, with the atoms held where r²SCAN left them after a search in PBEsol, and corrected for its size", "program": "VASP 6.6.1, with our DFT code for the band gap and the permittivities, and pydefect 0.10.1 for the correction"}, "notes": ["Charges from +3 to −1 were calculated, in a supercell of 64 atoms whose images lie 10.7 Å apart. There, at one mean-value k-point, away from Γ, VASP relaxed 17 defect structures with PBEsol, and then, with r²SCAN, the best at each charge that the defect held. A relaxation stops, often at its first step in the second functional, once it is predicted to gain under 4 meV more in the first or 8 meV in the second, and that gain is counted. One that runs out of steps may have up to 50 meV left. The size correction (after Kumagai and Oba) uses a static permittivity of 6.7 to 7.2 by axis.", "Each charge's spin was chosen at a k-point that splits degenerate levels, and in PBEsol unless another came close there, so a higher one may be the true one. Only the nearest neighbours are listed, so longer bonds may be left out.", "The remaining notes are on the crystal's structure and ground state.", "The crystal lies 61 meV per atom above another structure of this formula, one from our own calculations in space group Pbca.", "The gap in r²SCAN is typically 20 to 30% too narrow, by our tests."], "caution": "Some of these results are doubtful; see the notes after them.", "values": {"host_band_gap_eV": 4.86, "stable_charges": null, "transition_levels": [{"charges": "+2/+1", "above_valence_band_eV": null, "below_conduction_band_eV": null}, {"charges": "+1/0", "above_valence_band_eV": null, "below_conduction_band_eV": null}, {"charges": "0/-1", "above_valence_band_eV": 1.7, "below_conduction_band_eV": 3.16}]}, "structure": {"cell": {"a": 5.351, "c": 8.961}, "sites": [["Ga", "8b", 0.0532, 0.1641, 0.1523], ["O", "8b", 0.0587, 0.7375, 0.4604]], "relaxed_in": "r²SCAN", "starting_structure": "a calculated one from the Alexandria database"}, "ground_state": {"method": "r²SCAN", "program": "our DFT code", "energy_above_hull_meV_per_atom": 61, "magnetic_order": "none"}, "notes_on_the_results": {"notes": ["VASP then ran HSE06 on five of the defect's structures and on the perfect cell, with the atoms held. Those are the states that were stable in r²SCAN or might become so, and the hybrid hasn't tested any other charge. The valence-band top is the perfect cell's highest level, moved by r²SCAN's step from its k-point to the true top, and the gap of 4.9 eV is HSE06's by our DFT code.", "The study in r²SCAN has these doubts. At a charge of +1, but for the move of the valence-band top to HSE06's, holes are bound hardly more deeply than in the perfect crystal, if at all, and may lie on the host. So that charge isn't counted. Whether a charge more positive than 0 is stable isn't known, since that turns on an energy that this method can't give. The hybrid ran only on its structures, so a level beside a charge of +1 isn't settled here either.", "As the Fermi level rises through the gap, the defect's charge seems to go from +2 to +1, then 0, then −1. (+2/+1) isn't settled, and came out 0.26 eV above the valence-band top and 4.60 eV below the conduction-band bottom. (+1/0) isn't settled, and came out 0.30 eV above the valence-band top and 4.57 eV below the conduction-band bottom. (0/−1) lies 1.70 eV above the valence-band top and 3.16 eV below the conduction-band bottom.", "Counting from the valence-band top, the study from r²SCAN's energies, in the same gap, has (+2/+1) at 0.01 eV; (+1/0) at 0.40 eV; (0/−1) at 1.67 eV. Not all of that study's levels are settled.", "At a charge of −1, it has 3 Ga at 1.82 to 1.88 Å, where O had 3 Ga at 1.86 to 1.92 Å, and lies 0.3 Å off the site. At a charge of 0, with one unpaired electron and 85% of the atoms' spin on one N, it has 3 Ga at 1.92 to 1.97 Å, where O had 3 Ga at 1.86 to 1.92 Å. At a charge of +1, with two unpaired electrons and 49% of the atoms' spin on one N, it has 3 Ga at 1.92 to 1.99 Å, where O had 3 Ga at 1.86 to 1.92 Å. At a charge of +2, with one unpaired electron and 49% of the atoms' spin on one N and one Ga, it has 3 Ga at 1.81 to 1.99 Å, where O had 3 Ga at 1.86 to 1.92 Å, and lies 0.4 Å off the site.", "At a charge of +3 at least one starting structure didn't settle, or rearranged the whole cell, and is left out. That near the valence-band top, and at so high a charge, (+2/+1) may not lie in the gap at all, given the error of the correction for the cell's size.", "HSE06 often makes so wide a gap too narrow, by a few tenths of an eV or, in the widest, by over 2 eV, so levels may lie further from one edge or both than is given, and one just inside the true gap may be missed."], "on_the_method": {"known_error": "Only two deep acceptors' levels were checked, which were 0.06 and 0.13 eV deeper than measured."}}, "run_times": {"this_property": ["Our DFT code, r²SCAN single point (16 atoms, 36 k-points): 9 s on 4 vCPUs (Intel Xeon).", "Our DFT code, HSE06 single point with band energies (16 atoms, 32 k-points, bands at 2 k-points): 55 s on 16 vCPUs (Intel Xeon).", "Our DFT code, r²SCAN single point with band energies (16 atoms, 72 k-points, bands at 4 k-points): 16 s on 4 vCPUs (Intel Xeon).", "Our DFT code, r²SCAN DFPT Γ-point phonons, permittivity and Born charges with their ground state (16 atoms, 36 k-points, further k-points of its own for the field's response): 52 s on 16 vCPUs (AMD EPYC).", "pydefect, finite-size charge corrections, 22 runs: 1 to 3 s each on 4 vCPUs (AMD EPYC), summing to 42 s.", "Its runs, timed or not, include those on the perfect crystal, and the semilocal search for the defect's structures."]}}